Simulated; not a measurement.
{"formula": "LaSbS2Br2", "space_group": "P2_1/c", "property": "point defect", "of": {"defect": "F on S's site", "site": ["S", "4e", 0.1644, 0.0703, 0.8121]}, "method": {"name": "HSE06 supercell at one k-point, with the atoms held where r²SCAN+rVV10 left them after a search in PBEsol, and corrected for its size", "program": "VASP 6.6.1, with our DFT code for the band gap and the permittivities, our DFT code for the search for higher spins, and pydefect 0.10.1 for the correction"}, "notes": ["Charges from +1 to −1 were calculated, in a supercell of 96 atoms whose images lie 12.7 Å apart. There, at one mean-value k-point, away from Γ, VASP relaxed 14 defect structures with PBEsol, and then, with r²SCAN+rVV10, the best at each charge that the defect held. A relaxation stops, often at its first step in the second functional, once it is predicted to gain under 4 meV more in the first or 8 meV in the second, and that gain is counted. One that runs out of steps may have up to 50 meV left. The size correction (after Kumagai and Oba) uses a static permittivity of 9.7 to 13.4 by axis. Of three sites it is on the one that is lowest at a charge of +1, by 0.17 and 0.57 eV in PBEsol. Its other charges were started only there, and on another site its levels may differ. Of the four sites that S has, only three were calculated.", "Only the nearest neighbours are listed, so longer bonds may be left out.", "The remaining notes are on the crystal's structure and ground state.", "The gap in r²SCAN+rVV10 is typically 20 to 30% too narrow, by our tests."], "caution": "Some of these results are doubtful; see the notes after them.", "values": {"host_band_gap_eV": 2.99, "stable_charges": null, "transition_levels": [{"charges": "+1/0", "above_valence_band_eV": 1.66, "below_conduction_band_eV": 1.33}, {"charges": "0/-1", "above_valence_band_eV": null, "below_conduction_band_eV": null}]}, "structure": {"cell": {"a": 8.796, "b": 9.226, "c": 17.235, "beta": 104.43}, "sites": [["La", "4e", 0.1125, 0.1307, 0.2354], ["La", "4e", 0.3775, 0.6239, 0.256], ["Sb", "4e", 0.2277, 0.6584, 0.9462], ["Sb", "4e", 0.2328, 0.0464, 0.9569], ["S", "4e", 0.0287, 0.6498, 0.4492], ["S", "4e", 0.1613, 0.6699, 0.8017], ["S", "4e", 0.1644, 0.0703, 0.8121], ["S", "4e", 0.4262, 0.6481, 0.4483], ["Br", "4e", 0.0532, 0.617, 0.1261], ["Br", "4e", 0.3375, 0.5668, 0.6573], ["Br", "4e", 0.3419, 0.1801, 0.6647], ["Br", "4e", 0.4223, 0.1208, 0.3685]], "relaxed_in": "r²SCAN+rVV10", "starting_structure": "a measured one from the Crystallography Open Database"}, "ground_state": {"method": "r²SCAN+rVV10", "program": "our DFT code", "energy_above_hull_meV_per_atom": 0, "magnetic_order": "none"}, "notes_on_the_results": {"notes": ["VASP then ran HSE06 on three of the defect's structures and on the perfect cell, with the atoms held. Those are the states that were stable in r²SCAN or might become so, and the hybrid hasn't tested any other charge. The valence-band top is the perfect cell's highest level, moved by r²SCAN's step from its k-point to the true top, and the gap of 3.0 eV is HSE06's by our DFT code. These values leave out spin–orbit coupling, which narrows the ground state's gap by 0.07 eV.", "The study in r²SCAN has these doubts. At a charge of −1, but for the move of the conduction-band bottom to HSE06's, electrons are bound hardly more deeply than in the perfect crystal, if at all, and may lie on the host. So that charge isn't counted. Whether a charge more negative than 0 is stable isn't known, since that turns on an energy that this method can't give. The hybrid ran only on its structures, so a level beside a charge of −1 isn't settled here either.", "As the Fermi level rises through the gap, the defect's charge seems to go from +1 to 0, then −1. (+1/0) lies 1.66 eV above the valence-band top and 1.33 eV below the conduction-band bottom. (0/−1) isn't settled, and came out 2.71 eV above the valence-band top and 0.28 eV below the conduction-band bottom.", "At a charge of +1, it has 2 La at 2.39 to 2.49 Å and 1 Sb at 2.85 Å, where S had 1 Sb at 2.43 Å and 3 La at 2.93 to 3.04 Å (of which 1 La is now 3.91 Å away), and lies 0.7 Å off the site. At a charge of 0, with one unpaired electron and 79% of the atoms' spin on one Sb, it has 2 La at 2.31 to 2.40 Å, where S had 1 Sb at 2.43 Å and 3 La at 2.93 to 3.04 Å (of which 1 La is now 3.87 Å away and 1 Sb is now 3.04 Å away), and lies 0.9 Å off the site. At a charge of −1, it has 2 La at 2.27 to 2.38 Å, where S had 1 Sb at 2.43 Å and 3 La at 2.93 to 3.04 Å (of which 1 La is now 3.71 Å away and 1 Sb is now 3.16 Å away), and lies 0.9 Å off the site.", "Where a closed shell's last filled and first empty orbitals lay close in energy and were at least partly localised, our DFT code relaxed it in r²SCAN+rVV10 both without spin and as a triplet. For the charge of −1, where they lay 0.40 eV apart, the triplet was then relaxed in VASP too, and there it lies 0.13 eV lower than the closed shell, and so takes its place. So the spin at −1 is unsure in r²SCAN+rVV10. Our DFT code then ran HSE06 on both spins, each held at its own structure in r²SCAN+rVV10. In HSE06 the triplet at −1 is 0.11 eV lower than the closed shell, but the closed shell is kept, since the other's wide orbital gains too much by exchange with itself in so small a cell. That is too near for HSE06 to settle the spin. No state with opposed spins and no net moment was sought.", "HSE06 often makes so wide a gap too narrow, by a few tenths of an eV or, in the widest, by over 2 eV, so levels may lie further from one edge or both than is given, and one just inside the true gap may be missed."], "on_the_method": {"known_error": "Twenty donors' levels were 0.13 eV from measured ones on average, but the eight deeper than 0.1 eV were 0.3 off and the worst 1.2."}}, "run_times": {"this_property": ["Our DFT code, r²SCAN single point, 2 runs (48 atoms): 24 s (36 k-points) and 37 s (12 k-points) on 16 vCPUs.", "Our DFT code, r²SCAN single point with band energies, 2 runs (48 atoms, 12 k-points): 36 s (bands at 38 k-points) and 37 s (bands at 37 k-points) on 16 vCPUs (AMD EPYC).", "Our DFT code, HSE06 single point with band energies (48 atoms, 4 k-points, bands at 3 k-points): 15 min on 32 vCPUs (Intel Xeon).", "Our DFT code, r²SCAN single point with band energies (48 atoms, 16 k-points, bands at 4 k-points): 39 s on 16 vCPUs (Intel Xeon).", "Our DFT code, r²SCAN DFPT Γ-point phonons, permittivity and Born charges with their ground state (48 atoms, 12 k-points, further k-points of its own for the field's response): 15 min on 16 vCPUs (Intel Xeon).", "pydefect, finite-size charge corrections, 17 runs: 2 to 3 s each on 4 vCPUs (AMD EPYC), summing to 46 s.", "Our DFT code, r²SCAN+rVV10 relaxation of a supercell's atoms, to compare its spins (96 atoms, 1 k-point, 3 steps): 6.2 min on 4 vCPUs (Intel Xeon).", "Our DFT code, r²SCAN+rVV10 relaxation of a supercell's atoms, to compare its spins (96 atoms, 1 k-point, spin-polarised, 9 steps): 11 min on 16 vCPUs (Intel Xeon).", "Our DFT code, HSE06 single point of a supercell, to compare its spins, 2 runs (96 atoms, 1 k-point): 3.7 min and 6.2 min (spin-polarised) on 16 vCPUs (Intel Xeon).", "Its runs, timed or not, include those on the perfect crystal, and the semilocal search for the defect's structures."]}}